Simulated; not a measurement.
{"formula": "LiIn", "space_group": "Fd-3m", "property": "the elastic constants, and the bulk, shear and Young's moduli", "method": {"name": "small strains, starting from the crystal as relaxed in rev-vdW-DF2", "program": "VASP 6.6.1", "run_in": "rev-vdW-DF2", "as_run": ["VASP strained the relaxed crystal, in rev-vdW-DF2."], "in_general": "The cell is strained slightly along each independent direction, its atoms are relaxed, and the elastic constants are read from the stresses, in the ground state's own method and magnetic order. The moduli are Hill's means for a dense polycrystal at 0 K. They say how a perfect crystal gives at first, and nothing of when it yields or breaks. Our DFT code, VASP or ABINIT gives the forces and stresses, and our own scripts fit the constants to them. Outside our DFT code they also relax the atoms, and they correct VASP's stress for its cutoff."}, "notes": ["VASP strained the relaxed crystal, in rev-vdW-DF2."], "caution": "Some of these results are doubtful; see the notes after them.", "values": {"bulk_modulus_in_GPa": 34, "shear_modulus_in_GPa": 9, "Young's_modulus_in_GPa": 26}, "structure": {"origin_choice": 2, "cell": {"a": 6.847}, "sites": [["Li", "8a", 0.125, 0.125, 0.125], ["In", "8b", 0.375, 0.375, 0.375]], "relaxed_in": "rev-vdW-DF2", "starting_structure": "a measured one from the Crystallography Open Database"}, "notes_on_the_results": {"notes": ["Elastic constants in GPa (atoms relaxed under strains of about 2%): C₁₁ = 36.0, C₁₂ = 33.7, C₄₄ = 26.2.", "A polycrystal, by Hill's mean: bulk modulus 34.5 GPa, shear modulus 9.4 GPa, Young's modulus 25.9 GPa, Poisson's ratio 0.37. The crystal is so anisotropic that the mean is only a rough guide, since Reuss's and Voigt's bounds put the shear modulus between 2.7 and 16.1 GPa."]}, "run_times": {"this_calculation": ["The learned potential PET-OMat, finite-difference Hessian to precondition DFT's relaxation, 2 runs (4 atoms): 10 s each on 4 vCPUs (AMD EPYC).", "VASP, rev-vdW-DF2 relaxation in a fixed cell for the elastic constants, 2 runs (4 atoms, 15×15×15 k-mesh, 3 steps): 4.9 to 9.2 min each on 16 vCPUs (AMD EPYC).", "Together these used 3.8 vCPU-hours."]}}